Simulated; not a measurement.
{"material": "amorphous La₃₀Zr₂₇Ta₂₅Al₁₈ oxide", "family": "amorphous high-κ oxides", "design": {"base": "Zr", "second": "La", "second_percent": 30, "third": "Al", "third_percent": 18, "fourth": "Ta", "fourth_percent": 25, "nitrogen": 0}, "nominal_atomic_percent": {"Al": 6.24, "La": 10.4, "O": 65.34, "Ta": 8.67, "Zr": 9.36}, "method": "One cell of this glass, which learned potentials quenched from the melt and DFT then relaxed. One cell's values scatter about the glass's. Springs kept the hot anions from pairing. So fast a quench leaves more disorder than a real glass has, and the composition may really crystallise or unmix. VASP then calculated the cells in r²SCAN+rVV10 at one k-point, without spin. A cell counts as relaxed if no force is over 0.15 eV/Å. A learned potential proposes how the ions follow a strain or a field, and directions in which it slides are pinned. That can leave one cell's modulus a fifth too high. The moduli are Voigt's averages, an upper bound. Neighbours are counted within 1.32 times the cation's usual distance to its three nearest anions, and their means are over the cations. The mean bond length averages each kind of bond's median. The formation energy is from the elements' crystals and molecules, whose runs had their own cutoff and k-meshes, with no correction. The electrons' responses are plain r²SCAN's. The spectrum is of independent electrons on a finer mesh, with the empty bands raised by HSE06's shift. Tauc's line is fitted where α is 30,000 to 200,000 per cm, and no gap is given where it ends well below the cells' lowest transitions. The index is at 633 nm, from ε∞ in a finite field, with that spectrum's dispersion.", "check_against_measurements": {"summary": "Against measurements on dense films and bulk glasses of oxides and oxynitrides, this method's mean error, and its root-mean-square error in a change, were: density 1% low and 5% (45 cases); Young's modulus 18% low and 21% (29 cases); index 1% high and 3% (34 cases); dielectric constant κ 3% low and 37% (76 cases); Tauc gap 13% low and 23% (31 cases, and 1 with no value). Over amorphous materials of all sorts, they were 1% high and 2% for 50 bond lengths, and 1% high and 13% for 53 coordination numbers. No formation energy or thermal conductivity was compared.", "properties": {"density": {"bar": "met", "least_change_taken_as_resolved": "12%"}, "Young's modulus": {"bar": "missed, with an error in a change of 21% (23% among films), against a bar of 11% and 64% for predicting no change", "least_change_taken_as_resolved": "26%"}, "refractive index": {"bar": "missed, with an error in a change of 4.1% among films, against a bar of 3.5% and 19% for predicting no change", "least_change_taken_as_resolved": "7%"}, "dielectric constant κ": {"bar": "missed, with an error in a change of 37% (45% among films), against a bar of 15% and 90% for predicting no change", "least_change_taken_as_resolved": "57%"}, "Tauc gap": {"bar": "missed, with an error in a change of 23%, against a bar of 9% and 39% for predicting no change", "least_change_taken_as_resolved": "26%"}, "mean bond length": {"bar": "missed, with an error in a change of 2.7% among films, against a bar of 2% and 22% for predicting no change", "least_change_taken_as_resolved": "4%"}, "mean coordination number": {"bar": "missed, with an error in a change of 13% (15% among films), against a bar of 10% and 69% for predicting no change", "least_change_taken_as_resolved": "17%"}}}, "known_limit": "In the comparison with measurements, five of nine films with much La or Zr had a calculated κ of 1.6 to 1.8 times the measured one, though two of LaLuO₃ had a third too little. So a rise in κ that comes from adding either may not be real.", "atoms_in_the_cell": {"Al": 6, "La": 10, "O": 64, "Ta": 8, "Zr": 10}, "density_g_per_cm3": 5.908, "youngs_modulus_gpa": 91.002, "mean_coordination": 5.941, "mean_bond_length_angstrom": 2.174, "formation_energy_ev_per_atom": -3.473, "static_dielectric_constant": 19.609, "refractive_index": 2.017, "tauc_gap_ev": 5.204, "bulk_modulus_gpa": 78.292, "shear_modulus_gpa": 34.833, "electronic_dielectric_constant": 3.94, "hse06_gap_between_levels_at_gamma_ev": 5.168, "failures": [], "structure_from_the_learned_potential": {"cubic_cell_side_angstrom": 11.151, "positions_angstrom": {"Al": [[3.655, 8.274, 9.285], [5.325, 3.651, 7.107], [7.855, 2.591, 8.696], [9.508, 8.637, 10.652], [3.523, 8.417, 5.074], [6.553, 11.108, 8.704]], "La": [[2.689, 5.467, 2.619], [10.875, 7.551, 4.745], [9.192, 5.173, 9.956], [0.811, 8.965, 8.618], [9.383, 0.494, 6.263], [10.1, 4.261, 5.964], [10.157, 0.674, 10.993], [4.488, 4.268, 10.046], [3.348, 0.023, 10.811], [2.22, 5.577, 7.224]], "O": [[10.873, 7.504, 10.77], [5.063, 0.91, 1.509], [8.404, 7.521, 9.879], [6.998, 9.445, 9.168], [1.084, 9.8, 11.094], [8.319, 0.05, 4.048], [4.73, 6.122, 1.545], [4.563, 5.144, 7.823], [5.642, 9.491, 2.838], [2.834, 4.181, 0.643], [5.923, 0.699, 10.171], [3.305, 10.361, 4.9], [4.196, 4.031, 3.801], [9.007, 3.766, 8.039], [0.688, 5.704, 5.521], [5.46, 8.457, 5.475], [6.229, 3.213, 8.553], [3.461, 7.7, 3.453], [9.353, 3.199, 2.097], [3.047, 1.368, 3.247], [8.776, 5.652, 1.093], [9.208, 2.423, 4.829], [7.481, 6.967, 7.319], [10.424, 0.791, 2.52], [1.977, 4.089, 9.041], [5.592, 0.204, 4.503], [4.636, 8.638, 10.77], [8.453, 8.603, 3.71], [1.722, 8.687, 5.757], [9.694, 5.418, 3.852], [8.331, 2.431, 10.401], [0.854, 3.163, 6.855], [3.324, 10.009, 1.848], [7.99, 9.763, 6.359], [0.313, 8.929, 2.653], [9.77, 9.747, 9.318], [0.557, 1.732, 9.317], [6.618, 7.757, 0.894], [5.129, 7.614, 8.584], [10.306, 7.72, 7.209], [5.325, 11.13, 7.474], [0.741, 3.775, 2.794], [2.349, 7.185, 8.94], [8.122, 0.789, 1.427], [3.64, 6.907, 6.034], [5.756, 2.479, 5.749], [3.12, 2.065, 9.789], [0.209, 10.732, 7.157], [2.986, 9.839, 8.985], [6.811, 5.172, 3.279], [7.936, 0.929, 8.11], [6.819, 2.457, 3.13], [0.838, 1.073, 4.725], [10.892, 4.322, 0.117], [2.565, 7.491, 0.928], [3.725, 2.746, 7.162], [6.125, 3.742, 0.629], [9.49, 9.634, 0.898], [6.485, 5.875, 10.242], [0.395, 6.401, 2.089], [6.14, 4.877, 5.885], [10.71, 10.017, 4.802], [1.219, 1.516, 0.823], [2.421, 0.643, 6.914]], "Ta": [[10.277, 4.95, 2.157], [8.611, 1.815, 3.106], [5.919, 3.816, 4.243], [6.403, 7.801, 10.136], [4.348, 0.004, 2.978], [1.31, 10.62, 5.618], [0.896, 8.234, 0.982], [1.943, 2.228, 8.042]], "Zr": [[1.106, 1.819, 2.86], [9.677, 9.99, 2.903], [4.391, 0.88, 6.129], [5.542, 6.7, 6.745], [6.672, 5.61, 1.34], [8.573, 8.506, 7.8], [1.404, 3.258, 10.843], [6.681, 1.797, 0.493], [6.863, 9.595, 4.544], [4.504, 8.173, 1.737]]}}, "structure_relaxed_by_dft": {"cubic_cell_side_angstrom": 11.152, "positions_angstrom": {"Al": [[3.629, 8.275, 9.286], [5.348, 3.655, 7.096], [7.883, 2.586, 8.676], [9.497, 8.609, 10.676], [3.524, 8.419, 5.08], [6.553, 11.112, 8.7]], "La": [[2.676, 5.489, 2.645], [10.896, 7.529, 4.732], [9.146, 5.144, 9.949], [0.787, 8.954, 8.626], [9.394, 0.477, 6.253], [10.165, 4.225, 5.922], [10.209, 0.648, 11.011], [4.49, 4.257, 10.036], [3.346, 0.016, 10.806], [2.225, 5.578, 7.22]], "O": [[10.881, 7.505, 10.75], [5.072, 0.93, 1.501], [8.388, 7.51, 9.908], [6.985, 9.449, 9.157], [1.058, 9.829, 11.088], [8.314, 0.042, 4.039], [4.708, 6.137, 1.566], [4.561, 5.139, 7.814], [5.631, 9.484, 2.846], [2.824, 4.202, 0.651], [5.928, 0.717, 10.161], [3.301, 10.355, 4.878], [4.174, 4.037, 3.822], [9.045, 3.751, 8.002], [0.764, 5.682, 5.448], [5.45, 8.461, 5.48], [6.265, 3.226, 8.536], [3.44, 7.71, 3.453], [9.344, 3.211, 2.097], [3.05, 1.37, 3.252], [8.761, 5.674, 1.106], [9.225, 2.406, 4.82], [7.438, 6.966, 7.447], [10.43, 0.788, 2.531], [1.98, 4.084, 9.05], [5.6, 0.207, 4.499], [4.613, 8.646, 10.757], [8.464, 8.598, 3.721], [1.734, 8.682, 5.791], [9.688, 5.436, 3.858], [8.344, 2.475, 10.389], [0.886, 3.166, 6.869], [3.321, 10.027, 1.827], [7.986, 9.744, 6.36], [0.355, 8.953, 2.676], [9.743, 9.718, 9.328], [0.588, 1.7, 9.327], [6.585, 7.77, 0.879], [5.086, 7.606, 8.587], [10.294, 7.671, 7.215], [5.336, 11.127, 7.459], [0.719, 3.785, 2.82], [2.324, 7.183, 8.941], [8.14, 0.79, 1.407], [3.643, 6.893, 6.022], [5.767, 2.484, 5.739], [3.142, 2.079, 9.801], [0.21, 10.741, 7.172], [2.957, 9.839, 8.974], [6.785, 5.208, 3.287], [7.954, 0.914, 8.116], [6.818, 2.464, 3.113], [0.837, 1.067, 4.731], [10.879, 4.34, 0.122], [2.552, 7.507, 0.907], [3.755, 2.733, 7.181], [6.124, 3.758, 0.631], [9.529, 9.595, 0.926], [6.457, 5.872, 10.247], [0.376, 6.434, 2.091], [6.144, 4.884, 5.884], [10.722, 10.007, 4.822], [1.208, 1.539, 0.83], [2.433, 0.645, 6.904]], "Ta": [[10.259, 4.963, 2.147], [8.607, 1.805, 3.092], [5.914, 3.823, 4.232], [6.385, 7.798, 10.108], [4.362, 0.01, 2.966], [1.328, 10.616, 5.635], [0.878, 8.242, 0.986], [1.977, 2.218, 8.06]], "Zr": [[1.109, 1.829, 2.876], [9.703, 9.98, 2.929], [4.404, 0.889, 6.117], [5.541, 6.701, 6.745], [6.65, 5.635, 1.343], [8.576, 8.503, 7.818], [1.4, 3.284, 10.854], [6.696, 1.814, 0.483], [6.866, 9.592, 4.544], [4.486, 8.185, 1.727]]}}, "run_times": ["melt and quench on the learned potential PET-MAD-S 1.6 (with VASP's single points, to correct its pressure), 6 runs (98 to 101 atoms): 7,258 to 11,271 s each on 4 vCPUs (AMD EPYC).", "r²SCAN+rVV10 relaxation in VASP, 6 runs (98 to 101 atoms): 764 to 1,901 s each on 16 vCPUs (AMD EPYC).", "r²SCAN response to a field in VASP, 4 runs (98 to 101 atoms): 1,884 to 4,570 s each on 16 vCPUs (AMD EPYC, Intel Xeon).", "r²SCAN+rVV10 force constants in VASP, 4 runs (98 to 101 atoms): 658 to 1,264 s each on 16 vCPUs (AMD EPYC, Intel Xeon).", "r²SCAN+rVV10 elastic constants in VASP, 6 runs (98 to 101 atoms): 1,264 to 3,439 s each on 16 vCPUs (AMD EPYC).", "HSE06 levels in VASP, 4 runs (98 to 101 atoms): 418 to 577 s each on 16 vCPUs (AMD EPYC).", "r²SCAN optical spectrum in VASP, 4 runs (98 to 101 atoms): 724 to 1,435 s each on 16 vCPUs (AMD EPYC).", "r²SCAN response to a field in VASP (again, by damped steps, as the Born charges had missed their sum rule) (98 atoms): 2,878 s on 16 vCPUs (Intel Xeon)."]}